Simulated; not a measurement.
{"formula": "PtOF2", "space_group": "Pca2_1", "property": "point defect", "of": {"defect": "F on O's site"}, "method": {"name": "HSE06 supercell at one k-point, with the atoms held where r²SCAN+rVV10 left them after a search in PBEsol, and corrected for its size, with a higher spin's energy counted from its closed shell's by a second code", "program": "VASP 6.6.1, with our DFT code for the band gap and the permittivities, our DFT code for the energy of a higher spin against its closed shell, and pydefect 0.10.1 for the correction", "known_error": "This sort of defect wasn't checked systematically, but donors' levels deeper than 0.1 eV were 0.3 eV from measured ones on average, and anion vacancies' 0.5 eV. None of those checks against measurement had a state whose energy was counted from its closed shell's by a second code, as one is here."}, "notes": ["Charges from +1 to −1 were calculated, in a supercell of 64 atoms whose images lie 9.8 Å apart. There, at one mean-value k-point, away from Γ, VASP relaxed ten defect structures with PBEsol, and then, with r²SCAN+rVV10, the best at each charge that the defect held. A relaxation stops, often at its first step in the second functional, once it is predicted to gain under 4 meV more in the first or 8 meV in the second, and that gain is counted. One that runs out of steps may have up to 50 meV left. The size correction (after Kumagai and Oba) uses a static permittivity of 4.4 to 8.6 by axis.", "In such a compound of Pt, HSE06's gap may be too wide as well as too narrow, and the levels' depths err with it.", "The remaining notes are on the crystal's structure and ground state.", "With spin–orbit coupling a gap in r²SCAN+rVV10 is usually too narrow, so it needn't be nearer the real one than the gap without."], "caution": "Some of these results are doubtful; see the notes after them.", "structure": {"cell": {"a": 4.895, "b": 7.478, "c": 4.938}, "sites": [["Pt", "4a", 0.007, 0.1625, 0], ["O", "4a", 0.1461, 0.0721, 0.3508], ["F", "4a", 0.1541, 0.3816, 0.1218], ["F", "4a", 0.1644, 0.7339, 0.1675]], "relaxed_in": "r²SCAN+rVV10", "starting_structure": "a calculated one from the Open Quantum Materials Database"}, "values": {"host_band_gap_eV": 2.42, "stable_charges": [1, 0, -1], "transition_levels": [{"charges": "+1/0", "above_valence_band_eV": 1.23, "below_conduction_band_eV": 1.18}, {"charges": "0/-1", "above_valence_band_eV": 1.89, "below_conduction_band_eV": 0.53}]}, "ground_state": {"method": "r²SCAN+rVV10", "program": "our DFT code", "energy_above_hull_meV_per_atom": 40, "magnetic_order": "none"}, "notes_on_the_results": {"notes": ["VASP then ran HSE06 on three of the defect's structures and on the perfect cell, with the atoms held. Those are the states that were stable in r²SCAN or might become so, and the hybrid hasn't tested any other charge. The valence-band top is the perfect cell's highest level, moved by r²SCAN's step from its k-point to the true top, and the gap of 2.4 eV is HSE06's by our DFT code. These values leave out spin–orbit coupling, which narrows the ground state's gap by 0.18 eV.", "As the Fermi level rises through the gap, the defect's charge goes from +1 to 0, then −1. (+1/0) lies 1.23 eV above the valence-band top and 1.18 eV below the conduction-band bottom. (0/−1) lies 1.89 eV above the valence-band top and 0.53 eV below the conduction-band bottom.", "At a charge of +1, it has 3 Pt at 2.05 to 2.17 Å, where O had 3 Pt at 1.97 to 2.04 Å. At a charge of 0, with one unpaired electron and 66% of the atoms' spin on one Pt, it has 3 Pt at 2.05 to 2.16 Å, where O had 3 Pt at 1.97 to 2.04 Å. At a charge of −1, with two unpaired electrons and 70% of the atoms' spin on two Pt, it has 3 Pt at 2.01 to 2.21 Å, where O had 3 Pt at 1.97 to 2.04 Å.", "Where a closed shell's last filled and first empty orbitals lay close in energy and were at least partly localised, our DFT code relaxed it in r²SCAN+rVV10 both without spin and as a triplet. For the charge of −1, where they lay 0.18 eV apart, the triplet was then relaxed in VASP too, and there it lies 0.18 eV lower than the closed shell, and so takes its place. Our DFT code then ran HSE06 on both spins, each held at its own structure in r²SCAN+rVV10. The higher spin's energy is VASP's for the closed shell plus our DFT code's difference, and its atoms' spins are our DFT code's, by Hirshfeld's partition. In HSE06 the triplet at −1 is 0.90 eV lower than the closed shell, and takes its place. No state with opposed spins and no net moment was sought.", "At a charge of 0, HSE06 leaves a force of 1.2 eV/Å, net of any in the perfect cell, on an atom, so that state might gain up to some tenths of an eV by relaxing.", "Each charge's spin was chosen at a k-point that splits degenerate levels, and in PBEsol unless another came close there or a triplet was run as above, so a higher one may be the true one. Only the nearest neighbours are listed, so longer bonds may be left out.", "The remaining notes are on the crystal's structure and ground state.", "In our tests on compounds of Rh, Ir, Pd, Pt or Au with oxygen or a halogen, so narrow a gap in r²SCAN+rVV10 was typically 45 to 65% narrower than HSE06's, which may itself be too wide."]}, "run_times": {"this_property": ["Our DFT code, r²SCAN single point, 2 runs (16 atoms): 10 s (75 k-points) and 19 s (216 k-points) on 4 vCPUs (AMD EPYC).", "Our DFT code, r²SCAN single point with band energies (16 atoms, 75 k-points, bands at 95 k-points): 14 s on 16 vCPUs (AMD EPYC).", "Our DFT code, r²SCAN single point with band energies (16 atoms, 75 k-points, bands at 28 k-points): 15 s on 4 vCPUs (AMD EPYC).", "Our DFT code, HSE06 single point with band energies (16 atoms, 96 k-points, bands at 1 k-point): 93 s on 16 vCPUs (AMD EPYC).", "Our DFT code, r²SCAN single point with band energies (16 atoms, 96 k-points, bands at 4 k-points): 16 s on 4 vCPUs (AMD EPYC).", "Our DFT code, r²SCAN DFPT Γ-point phonons, permittivity and Born charges with their ground state (16 atoms, 150 k-points, further k-points of its own for the field's response): 90 s on 16 vCPUs (AMD EPYC).", "pydefect, finite-size charge corrections, 15 runs: 2 to 4 s each on 4 vCPUs, summing to 35 s.", "Our DFT code, r²SCAN+rVV10 relaxation of a supercell's atoms, to compare its spins, 2 runs (64 atoms, 1 k-point): 4.2 min (5 steps) and 11 min (spin-polarised, 6 steps) on 4 vCPUs (Intel Xeon).", "Our DFT code, HSE06 single point of a supercell, to compare its spins, 2 runs (64 atoms, 1 k-point): 1.7 min and 4.2 min (spin-polarised) on 4 vCPUs (Intel Xeon).", "Its runs, timed or not, include those on the perfect crystal, and the semilocal search for the defect's structures."]}}